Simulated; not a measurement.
{"film": "amorphous InGaZnO₄ of low density (5.24 g/cm³)", "defect": "one added F", "series": "Added F atoms in amorphous InGaZnO₄ of low density (5.24 g/cm³), from site to site", "method": "Plane-wave PAW DFT in our DFT code, at the one k-point (¼, ¼, ¼) and at the film's own fixed lattice. r²SCAN found the structures, with the middle of a smooth cutoff at 330 eV in the searches and then at 540 eV. HSE06, DD-PBE0 and HISS are single points at those structures, at 510 eV. DD-PBE0 has 1/ε∞ = 0.307 of exact exchange, by the film's calculated ε∞, and HISS is a double range-separated hybrid. An even number of electrons was relaxed without spin, and then tested for a lower magnetic state in r²SCAN, but not in the hybrids. \"HSE06, relaxed\" is no single point, but has each structure converged again in HSE06. At each charge DFT relaxed starting structures about the site. Where a first round of those gave a form of the wanted sort, with an even number of electrons, a learned potential proposed more. The lowest form of that sort was taken, which needn't be the lowest in the cell. Where hops were searched, it then settled, step by step, into any lower minimum that it reaches with its charge kept, either over less than 0.2 eV or, if that minimum is no hop away, by a way no higher than its lowest hop. The film wasn't annealed about it. Only the ion F⁻ was searched, between the film's atoms or in the place of an O that it pushes out. The first starts lay within about 3.5 Å of the chosen O, and were followed wherever they relaxed to. A formation energy has the Fermi level at the same method's conduction edge, counts F from ½F₂ at rest, and has Kumagai and Oba's correction for a charge's images. The edges are from a 2×2×2 mesh through Γ. Electrons that spread over more than a quarter of the atoms are the band's, and give no value. Atoms' charges and spins, lengths and harmonic wavenumbers are r²SCAN's, the last with all but the defect's own atoms held. A free energy adds the ideal gases, those atoms' modes and an O₂'s spin states, less the chosen O's three modes for each O of the film that those atoms include or replace, and no other change in the film's vibrations or edges. To see whether the glass itself had relaxed, each of r²SCAN's forms was undone and relaxed, which can miss a gain. A form one hop away wasn't, and may include one. It's the end of a hop that was recorded, and others may end lower. In, Ga and Zn count as bonded to O, F or N within 2.65, 2.35 and 2.5 Å, and to Cl within 0.35 more. Two anions are bonded within 2.1 Å, or 2.3 with Cl. A metal's count of O leaves out an added O₂. Its bond to O is broken or made if it passes that length by 0.15 Å on both sides. Coordinates are in Å from the middle of the defect's anions, or from the O that has most of a lone hole, as are a form's distances to the chosen site and to other forms. The film's change leaves out any atom that is added or taken out, with its bonds.", "film's_making": "The film is modelled by 8 cubic, periodic and stoichiometric cells of 168 atoms, with no surface and no hydrogen of their own. A learned potential cooled each from a melt, at 10 K/ps from 1,900 to 700 K, in a swollen box that it then released, which left it less dense, with wider voids. r²SCAN relaxed the cells to zero pressure, though a cube keeps a shear stress of about 1 GPa, and aged them: it put a vacancy (neutral, and +2) or a proton at each O, or a hydride beside each metal atom, relaxed, undid that and relaxed again, and kept any form that was over 0.04 eV lower with no O–O or metal–metal bond. A wider search can still find lower ones. A sputtered or ALD film isn't made so, and its structure may differ.", "known_errors": "At 30 sites of ten such defects in three compositions, r²SCAN's search was repeated with up to twice the starts and other random shakes. Of their 55 forms, 51 kept their energy within 0.05 eV. The other four differed by 0.3 to 0.5 eV (20 to 35% of r²SCAN's mean gap), two each way, so a search can miss a lower form. In cells four times as large, relaxed again in r²SCAN at the lower cutoff and with no new search, 55 formation energies moved by 0.13 eV, and 39 levels by 0.12 (root mean squares; both about 9% of that gap). Those of charged added O, of two holes and of two trapped electrons moved by up to 0.5. At the same structures, 16 r²SCAN levels differed in VASP by 0.04 eV, and 47 formation energies by 0.08 (root mean squares; 3 and 6% of that gap).", "lab_check": "No energy or level of this defect in an amorphous film was compared with a measurement, so those and their trends with composition are unchecked. In crystals, the enthalpies of making ZnF₂ and GaF₃ from their metals' oxides and F₂, with O₂ given off, were compared with measured ones, at 298 K and with r²SCAN's harmonic modes. HSE06's were 2.5% off (0.05 eV for each F; a root mean square), within our bar of 0.2 eV, r²SCAN's and DD-PBE0's 3%, and HISS's 6%. HSE06's gap of amorphous InGaZnO₄ is 21% under measured ones, and DD-PBE0's and HISS's are 8 to 9% over.", "cell": {"atoms": "In24 Ga24 Zn24 O96", "side_Å": 13.11, "film's_density_g/cm³": 5.24}, "site": "cell 2, site 87, an O that was chosen at random, apart from its cell's others", "cell's_gap_eV": {"r²SCAN": 1.27, "HSE06": 2.42, "DD-PBE0": 3.67, "HISS": 3.29, "HSE06, relaxed": 2.49}, "calculated_static_permittivity_in_the_correction": 10.0, "charges": [{"charge": "−1", "starting_structures": "45", "it_is": "a fluoride ion", "its_anions": [{"atom": "F", "its_metals_(and_how_many_O_each_has)": "Ga at 2.18 Å (4 O), In at 2.20 Å (5 O), In at 2.33 Å (5 O)", "Bader_charge_e": -0.82}], "from_the_chosen_site_Å": 4.74, "film's_change": {"furthest_move": "O by 0.51 Å", "move_over_0.5_Å": "1 O"}, "atoms_within_3.5_Å_xyz": "F 0.00 0.00 0.00; Ga -0.98 0.62 -1.85; In -1.89 -0.64 0.92; In 1.76 -0.40 -1.48; O 0.75 1.33 -1.98; Zn 1.46 1.93 0.72; O -2.36 0.76 -0.66; O -0.14 -0.95 2.40; O 2.60 0.47 0.27; O -0.40 -1.10 -2.46; O -1.31 -2.52 0.12; O 1.61 -2.35 -0.96; In 0.43 -2.78 1.37; O 0.03 3.00 1.38; O -2.36 0.94 2.32", "its_own_atoms'_wavenumbers_cm⁻¹": [391, 301, 181], "formation_energy_eV": {"r²SCAN": -2.71, "HSE06": -2.7, "DD-PBE0": -3.32, "HISS": -3.4, "HSE06, relaxed": -2.74}, "of_which_the_images'_correction_in_r²SCAN_eV": 0.13, "to_add_for_a_free_energy_eV": {"against": "1 bar of F₂", "100 °C": 0.33, "250 °C": 0.45}}], "note_on_the_runs": "A run of rough relaxations has up to four, with the time of all and the steps of the longest.", "run_times": ["rough r²SCAN relaxations of a search, in our DFT code, 13 runs (168 to 169 atoms): 96 to 2,126 s each on 4 vCPUs (AMD EPYC, Intel Xeon).", "relaxations with a learned potential, and not DFT (169 atoms): 8 s on one shared H100.", "r²SCAN relaxation and single point, in our DFT code, 2 runs (168 to 169 atoms): 263 to 909 s each on 8 vCPUs (Intel Xeon).", "single points in HSE06, DD-PBE0, HISS, with the search for lower states, in our DFT code (169 atoms): 44 s on one H100.", "HSE06 relaxation and single point, in our DFT code (169 atoms): 25 s on one H100.", "r²SCAN force constants by finite differences, in our DFT code, 2 runs (168 to 169 atoms): 245 to 291 s each on 8 vCPUs (AMD EPYC, Intel Xeon).", "the molecule F₂ in each method, with its modes, in our DFT code (2 atoms): 117 s on 8 vCPUs (AMD EPYC).", "rough r²SCAN relaxations of a search, in our DFT code (168 atoms): 63 s on 8 vCPUs (AMD EPYC).", "single points in HSE06, DD-PBE0, HISS, with the search for lower states, in our DFT code (168 atoms): 43 s on one H200.", "HSE06 relaxation and single point, in our DFT code (168 atoms): 28 s on one H200.", "single points in r²SCAN, HSE06, DD-PBE0, HISS, with the search for lower states, in our DFT code (168 atoms): 124 s on one H200.", "single points in HSE06, with the search for lower states, in our DFT code (168 atoms): 39 s on one H200."]}